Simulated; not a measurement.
{"formula": "Sr5Fe3W2O15", "space_group": "I4/m", "property": "Bader charges", "method": {"name": "r²SCAN+U (U = 2.5 eV on Fe and 3 eV on W), with Bader's analysis of the density", "program": "our DFT code", "known_error": "In our tests on over 100 crystals, our DFT code's and VASP's mean charges of an element differed by 0.01 e in the median, and by about 0.3 e at most, in perchlorates, where our DFT code's match a calculation with all the electrons."}, "notes": ["Sites are numbered by element in the order of the structure's list, and are given only where an element's atoms differ by 0.05 e or more.", "A Bader charge is not an oxidation state: in a salt it's usually smaller, and in an alloy it also counts how the atoms share the space.", "Our own script averages the atoms' charges, and gives any maximum of the density on a bond between two like atoms of a non-metal or metalloid to those atoms.", "Electrons between the atoms, as in an electride, count as an atom's unless the density has a maximum there.", "The values leave out spin–orbit coupling.", "The remaining notes are on the crystal's structure and ground state.", "r²SCAN+U can choose the wrong magnetic order, or give one to a crystal that really has none."], "caution": "The crystal's structure or ground state is in some doubt; see the notes after the results.", "structure": {"cell": {"a": 12.448, "c": 7.999}, "sites": [["Sr", "4d", 0, 0.5, 0.25], ["Sr", "16i", 0.095, 0.1922, 0.2387], ["Fe", "2a", 0, 0, 0], ["Fe", "2b", 0, 0, 0.5], ["Fe", "8h", 0.1029, 0.7018, 0], ["W", "8h", 0.2003, 0.4005, 0], ["O", "4e", 0, 0, 0.2558], ["O", "8h", 0.0632, 0.333, 0], ["O", "8h", 0.0671, 0.853, 0], ["O", "8h", 0.1293, 0.5389, 0], ["O", "8h", 0.272, 0.2651, 0], ["O", "8h", 0.3372, 0.473, 0], ["O", "16i", 0.0989, 0.6989, 0.2599]], "relaxed_in": "r²SCAN+U (U = 2.5 eV on Fe and 3 eV on W)", "starting_structure": "a guess, made by putting other elements into another crystal's structure, and relaxing or resizing it with learned potentials"}, "values": {"mean_charges_e": {"Sr": 1.64, "Fe": 1.81, "W": 3.15, "O": -1.33}, "charges_of_unlike_sites_e": {"Fe1": 1.89, "Fe2": 1.93, "Fe3": 1.77, "O1": -1.37, "O2": -1.31, "O3": -1.38, "O4": -1.33, "O5": -1.3, "O6": -1.32, "O7": -1.32}, "mean_basin_volumes_Å3": {"Sr": 15.8, "Fe": 7.8, "W": 8.4, "O": 12.7}}, "ground_state": {"method": "r²SCAN+U", "program": "our DFT code", "energy_above_hull_meV_per_atom": 8, "magnetic_order": "ferrimagnetic", "kind_of_order_is_decided_in_this_method": false}, "notes_on_the_results": {"notes": ["The remaining notes are on the crystal's structure and ground state.", "The magnetic order is undecided, since the lowest states are too close to rank with confidence.", "The crystal comes out as a metal with its U, which suits insulators: a U favours moments, and an order of charges or orbitals that would open a gap can be missed."]}, "run_times": {"this_property": ["Our DFT code, r²SCAN+U single point with Bader charges (50 atoms, 160 k-points, spin-polarised): 2.5 min on 16 vCPUs (AMD EPYC)."]}}